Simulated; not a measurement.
{"formula": "Sr2Ag3In", "space_group": "Cm", "property": "electric field gradients and quadrupole couplings", "method": {"name": "r²SCAN", "program": "dft", "known_error": "In our tests on 74 crystals, 83 quadrupole couplings of various elements lay typically 10% from the measured ones, and within 25% four times in five, though small ones can be far off."}, "notes": ["The gradients are for atoms at rest. Vzz is the tensor's principal value of largest size. A coupling is the size of eQVzz/h, for the isotope's tabulated quadrupole moment Q (Stone, IAEA, INDC(NDS)-0833, 2021). A site's number counts its element's sites in the structure's order.", "Spin–orbit coupling is left out, which can move the gradients at and beside In. In our tests it moved some heavy elements' by next to nothing, and Bi's in Bi₂Se₃ by over half."], "caution": "Some of these results are doubtful; see the notes after them.", "structure": {"cell": {"a": 11.145, "b": 4.909, "c": 7.876, "beta": 132.22}, "sites": [["Sr", "2a", 0, 0, 0], ["Sr", "2a", 0.1024, 0, 0.6024], ["Ag", "2a", 0.3858, 0, 0.1923], ["Ag", "2a", 0.3897, 0, 0.5801], ["Ag", "2a", 0.7098, 0, 0.0204], ["In", "2a", 0.7206, 0, 0.4049]], "relaxed_in": "r²SCAN", "starting_structure": "a calculated one from the Alexandria database"}, "values": {"sites": {"Sr1": {"Vzz_1e21_V_per_m2": 0.82, "asymmetry": 0.67, "isotope": "87Sr", "quadrupole_coupling_size_MHz": 6.04, "highest_NQR_line_MHz": 0.969}, "Sr2": {"Vzz_1e21_V_per_m2": 2.15, "asymmetry": 0.03, "isotope": "87Sr", "quadrupole_coupling_size_MHz": 15.8, "highest_NQR_line_MHz": 2.64}, "Ag1": {"Vzz_1e21_V_per_m2": 4.42, "asymmetry": 0.75}, "Ag2": {"Vzz_1e21_V_per_m2": 8.37, "asymmetry": 0.73}, "Ag3": {"Vzz_1e21_V_per_m2": 5.41, "asymmetry": 0.67}, "In": {"Vzz_1e21_V_per_m2": 7.13, "asymmetry": 0.2, "Vzz_axis": "at 78° to its shortest bond (to Ag)", "isotope": "115In", "quadrupole_coupling_size_MHz": 133, "highest_NQR_line_MHz": 22.1}}}, "ground_state": {"method": "r²SCAN", "program": "dft", "energy_above_hull_meV_per_atom": 30, "magnetic_order": "none"}, "notes_on_the_results": {"notes": ["By Löwdin's projections, In's p orbital along the axis of Vzz holds 0.84 electrons, and the two across it 0.90 each on average. These counts move charge from anions to cations, so they compare only between sites with like neighbours, and to about 0.03 electron. In our tests an imbalance of under 0.2 electron followed the gradient poorly.", "At Sr1, Sr2, Ag1, Ag2 and Ag3, a coarser mesh of k-points may change the gradient by up to a quarter, or by 0.04 × 10²¹ V/m² where it is small."]}, "run_times": {"this_property": ["r²SCAN single point with electric field gradients, 2 runs (6 atoms): 24 s (1,215 k-points) and 43 s (2,592 k-points) on 16 vCPUs (AMD EPYC).", "r²SCAN single point (6 atoms, 560 k-points): 55 s on 4 vCPUs (AMD EPYC).", "Together these used 22 vCPU-minutes."]}}